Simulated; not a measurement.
{"formula": "Sc2MgAu3", "space_group": "P-3m1", "property": "orbital make-up of the electronic states", "method": {"name": "r²SCAN, with Löwdin's projections of the states", "program": "our DFT code", "known_error": "In our tests on 61 crystals, our DFT code and VASP agreed within 0.05 eV on a centre and 1 point on a share nine times in ten, but another choice of orbitals often changes a share by 10 to 60% of itself, and typically moves a centre by 0.1 eV, or by 0.3 for an early metal's d and 0.7 for a metal's p."}, "notes": ["Our DFT code projects the states on free atoms' orbitals, made orthogonal by Löwdin's method, and our own script averages over energy, so counts and shares are approximate.", "A shell's centre is the mean energy of the middle 80% of its filled states, over all its element's atoms, and its marks are the means around their 10% and 90% points. Its count includes its share of the bonds, so a formally empty shell has one too.", "Energies are from the Fermi level, and states are counted down to −12 eV, or −17 for Sc 3d. A shell may have gaps between its marks, so its centre is a mean and needn't be a level. Weight in a distant band can pull a mark far out, and the centre too.", "Densities of states are of both spins, and are converged to about 5%, except beside narrow peaks and in dips. Those at the Fermi level are averaged over about 0.1 eV, so beside a steep edge they take in its tail.", "The rest of the states lies in shells that aren't named, such as most elements' outer s, or in no orbital, as between the atoms. Most metals' empty p shells aren't projected on, so their neighbours' counts and shares take in part of that weight.", "The d shell of Sc is wide enough to take in part of the neighbours' states, so its weight in the filled states and at the Fermi level can be too high.", "These states are calculated without spin–orbit coupling, which would split Au 5d."], "structure": {"cell": {"a": 4.733, "c": 11.604}, "sites": [["Sc", "1a", 0, 0, 0], ["Sc", "1b", 0, 0, 0.5], ["Sc", "2d", "1/3", "2/3", 0.1753], ["Mg", "2d", "1/3", "2/3", 0.6673], ["Au", "2c", 0, 0, 0.2483], ["Au", "2d", "1/3", "2/3", 0.4218], ["Au", "2d", "1/3", "2/3", 0.9265]], "relaxed_in": "r²SCAN", "starting_structure": "a calculated one from the Alexandria database"}, "values": {"filled_shells": {"Sc 3d": {"electrons_per_atom": 2.0, "centre_eV": -2.49, "lower_mark_eV": -5.9, "upper_mark_eV": -0.2}, "Au 5d": {"electrons_per_atom": 9.6, "centre_eV": -5.15, "lower_mark_eV": -6.0, "upper_mark_eV": -4.0}}, "states_at_the_fermi_level_per_eV_per_atom": 0.53, "mean_states_per_eV_per_atom_in_ranges_from_the_fermi_level": {"−1.5 to 0 eV": 0.45, "−0.3 to 0 eV": 0.51, "0 to 0.3 eV": 0.51, "0 to 1.5 eV": 0.67}, "shares_at_the_fermi_level_percent": {"Sc 3d": 55, "Au 5d": 8, "the rest": 37}, "states_at_the_fermi_level_per_eV_per_atom_of_its_element": {"Sc 3d": 0.88, "Au 5d": 0.082}}, "ground_state": {"method": "r²SCAN", "program": "our DFT code", "energy_above_hull_meV_per_atom": 2, "magnetic_order": "none"}, "notes_on_the_results": {"notes": ["Within 1.5 eV of the Fermi level the density of states, per eV and atom and averaged over about 0.1 eV, is highest (1.00) at +1.30 eV. Within 1.5 eV of the Fermi level it is lowest (0.23) at the lower end of that range."]}, "run_times": {"this_property": ["Our DFT code, r²SCAN single point with density of states (12 atoms, 243 k-points, 1,536-point k-mesh for the density of states): 24 s on 16 vCPUs (AMD EPYC)."]}}